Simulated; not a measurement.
{"formula": "SrBi2O6", "space_group": "P6_3/mcm", "property": "Seebeck coefficient against doping and temperature", "of": {"carriers": "electrons"}, "method": {"name": "Boltzmann equation at a constant relaxation time, on r²SCAN's bands with spin–orbit coupling", "program": "The DFT code and BoltzTraP2 26.3.1", "known_error": "In our only tests with gaps over 1 eV in r²SCAN, on three oxides and TiCoSb, whose gaps reach 2.2 eV, it fell short of all 14 measured coefficients, typically by a third. Our checks add no k-points between the lines that a note describes, so a value can occasionally be off by several times what they show, above all where many bands cross near an edge, as in a supercell."}, "notes": ["Each mass is that of one parabolic band with as many electrons and the same conductivity or Seebeck coefficient.", "The values without an axis are for grains of all orientations side by side.", "While one sign of carrier conducts, the coefficient depends on how the relaxation time changes with energy, and not on its length. The second set of values has scattering in proportion to the density of states, which in doped crystals missed measurements by more, nearly always falling short, and sometimes had the wrong sign.", "The highest power factor is sought among the dopings of 10¹⁷ to 10²¹ per cm³ that give the coefficient the carriers' own sign, and leave the Fermi level within 0.5 eV of the gap.", "Doping only moves the Fermi level in the static crystal's bands, which is crude at 10²¹ per cm³. Phonon drag and polarons are left out, and whether the crystal can be so doped or so heated isn't calculated.", "The remaining notes are on the crystal's structure and ground state.", "The gap in r²SCAN is typically 20 to 30% too narrow, by our tests."], "caution": "Some of these results are doubtful; see the notes after them.", "structure": {"cell": {"a": 5.547, "c": 10.947}, "sites": [["Sr", "2a", 0, 0, 0.25], ["Bi", "4d", "1/3", "2/3", 0], ["O", "12k", 0.3694, 0, 0.1068]], "relaxed_in": "r²SCAN", "starting_structure": "a guess, made by putting other elements into another crystal's structure, and relaxing or resizing it with learned potentials"}, "values": {"net_doping_per_cm3": [1e+18, 1e+19, 1e+20, 1e+21], "seebeck_coefficient_microvolt_per_K": {"300 K": [-391, -202, -64, null], "600 K": [-483, -288, -118, null], "900 K": [-539, -342, -161, null]}, "seebeck_coefficient_with_scattering_by_density_of_states_microvolt_per_K": {"300 K": [-343, -158, -35, null], "600 K": [-430, -236, -74, null], "900 K": [-481, -285, -107, null]}, "seebeck_coefficient_by_axis_microvolt_per_K": {"a": {"300 K": [-391, -202, -64, null], "600 K": [-484, -289, -119, null], "900 K": [-540, -343, -162, null]}, "c": {"300 K": [-390, -201, -63, null], "600 K": [-482, -287, -117, null], "900 K": [-536, -340, -159, null]}}, "conductivity_over_relaxation_time_1e18_per_ohm_m_s": {"300 K": [0.06, 0.59, 5.3, null], "600 K": [0.056, 0.56, 5.1, null], "900 K": [0.052, 0.52, 4.8, null]}, "conductivity_over_relaxation_time_by_axis_1e18_per_ohm_m_s": {"a": {"300 K": [0.062, 0.61, 5.6, null], "600 K": [0.058, 0.58, 5.3, null], "900 K": [0.054, 0.54, 5.1, null]}, "c": {"300 K": [0.056, 0.55, 4.9, null], "600 K": [0.052, 0.51, 4.7, null], "900 K": [0.048, 0.47, 4.4, null]}}, "undoped_seebeck_coefficient_microvolt_per_K": {"900 K": -726}, "undoped_seebeck_coefficient_with_scattering_by_density_of_states_microvolt_per_K": {"900 K": -928}, "undoped_seebeck_coefficient_by_axis_microvolt_per_K": {"a": {"900 K": -878}, "c": {"900 K": -450}}, "undoped_conductivity_over_relaxation_time_1e18_per_ohm_m_s": {"900 K": 0.00029}, "undoped_conductivity_over_relaxation_time_by_axis_1e18_per_ohm_m_s": {"a": {"900 K": 0.00028}, "c": {"900 K": 0.00031}}, "undoped_carriers_of_each_sign_per_cm3": {"900 K": 4900000000000000.0}, "fermi_level_above_the_conduction_band_bottom_eV": {"300 K": [-0.05, 0.02, 0.16, null], "600 K": [-0.16, -0.04, 0.14, null], "900 K": [-0.29, -0.11, 0.11, null]}, "conductivity_mass_in_electron_masses": {"300 K": [0.47, 0.48, 0.53, null], "600 K": [0.5, 0.51, 0.55, null], "900 K": [0.54, 0.54, 0.58, null]}, "seebeck_mass_in_electron_masses": {"300 K": [0.45, 0.45, 0.47, null], "600 K": [0.46, 0.46, 0.48, null], "900 K": [0.47, 0.47, 0.49, null]}, "highest_power_factor_over_relaxation_time_1e10_W_per_m_K2_s": {"300 K": 2.7, "600 K": 7.3, "900 K": 13}, "doping_at_that_power_factor_per_cm3": {"300 K": 3e+19, "600 K": 7e+19, "900 K": 1e+20}, "seebeck_coefficient_at_that_power_factor_microvolt_per_K": {"300 K": -134, "600 K": -137, "900 K": -141}, "gap_of_these_bands_eV": 1.68}, "ground_state": {"method": "r²SCAN", "program": "dft", "energy_above_hull_meV_per_atom": 31, "magnetic_order": "none"}, "notes_on_the_results": {"notes": ["The bands have a gap of 1.68 eV, against a gap of 1.65 eV without spin–orbit coupling.", "Within 0.3 eV of their bottom, the conduction bands have minima at Γ (one valley).", "The sums count the calculated bands' states within 1.2 eV of the band edges, with BoltzTraP2's limit on the Fermi function's argument (fd._FD_XMAX) set to 60. For the second set, our script finds the mean squared velocity at each energy in bins of 0.005 meV, on up to eight randomly shifted k-meshes.", "BoltzTraP2 interpolated the bands from 162 k-points that symmetry leaves distinct, and misses further points near the edges by about 1 meV. The crystal's lattice planes lie up to 10.9 Å apart, so each k-point near a band edge was put on a line of 16 across the zone, at right angles to those planes. As a check, the sums were repeated with lines of half as many, and with a Fourier series that is smoother from one line to the next, each time with other random shifts. That changes the given tables of Seebeck coefficients and conductivities by 5% or less, with a coefficient's size taken as at least 86 μV/K and at most 500.", "The undoped values hang on the gap, and the coefficient above all on the assumption that electrons and holes have the same relaxation time. At 900 K they hold only for a perfect crystal, since a real one's defects can outnumber so few carriers. At 300 and 600 K so few carriers cross the gap that they aren't given.", "A null Seebeck coefficient at one doping is where the Fermi level would lie over 0.5 eV beyond the gap, which wasn't calculated.", "The remaining notes are on the crystal's structure and ground state.", "Another structure of this formula, a measured one (COD 1544910) in space group P-31m, lies 10 meV per atom below the crystal."]}, "run_times": {"this_property": ["r²SCAN+SOC single point with band energies, 2 runs (18 atoms, 48 k-points): 16 s (bands at 24 k-points) and 60 s (bands at 80 k-points) on 16 vCPUs (Intel Xeon).", "r²SCAN+SOC single point with band energies (18 atoms, 48 k-points, bands at 104 k-points): 1.8 min on 16 vCPUs (Intel Xeon).", "BoltzTraP2, band interpolation and Boltzmann transport, 3 runs (18 atoms, 20 bands): from 16 s (90 irreducible k-points) to 21 s (162 irreducible k-points) on 4 vCPUs (AMD EPYC), summing to 56 s.", "BoltzTraP2, band interpolation and search for valleys (18 atoms, 20 bands, 64 irreducible k-points): 3 s on 4 vCPUs (AMD EPYC).", "Together these used 53 vCPU-minutes."]}}